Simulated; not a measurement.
{"material": "amorphous SiO₂/largely crystalline HfO₂ with an oxide layer of 50% Ge and 50% Zr", "family": "dipole layers between amorphous silica and largely crystalline hafnia", "design": {"dopant": "Ge", "codopant": "Zr", "share": 50}, "added_cations_1e14_per_cm2": {"Ge": 3.63, "Zr": 3.63}, "method": "Learned potentials made this structure. NEP89 quenched the two films, and PET-MAD relaxed them, and then, with every mass set to 25 u, melted the middle of the stack at 5000 K, held it at 3200 K for 4.5 ps, cooled it to 1400 K in 9 ps and then to 100 K, and relaxed it. r²SCAN at 500 eV (PAW, Γ point, dipole correction) then relaxed it for up to 12 steps, towards 0.12 eV/Å. Atoms tagged 0 stayed where the potentials put them, and those tagged 2 moved as one body. The undoped stacks' and crystalline oxides' values were calculated beforehand in the DFT code, with the same PAW files. A threshold shift is the vacuum step of a blank, which is the same stack with a layer of HfO₂, less this stack's.", "check_against_measurements": "This method missed its check: for six elements, differences between mean shifts were 0.32 V off, where 0.25 was allowed and predicting no change gives 0.44. That supports a large change's direction, and not its size. The other quantities are unchecked. No measured shift was compared for Ge. No measured shift was compared for Zr.", "limits": "There is no silicon channel, gate metal or fixed charge, and the layer was put at the interface by hand. The potentials have no explicit long-range electrostatics. PET-MAD's energies favour large dipoles more than r²SCAN's do, so it probably exaggerates differences between layers. The slab's free faces can set its gap. The melt's height is fixed by an assumed volume for each oxide, which the added thickness mostly repeats.", "note": "This is one small glass. Its step scatters from glass to glass by 0.6 to 1.2 V, depending on the layer, so only the mean of many is a prediction. A state's shares are as the DFT code divides it among the atoms, and another division would give other shares.", "zero_of_the_shifts": "The blank only adds HfO₂ to HfO₂, which should shift nothing, yet its vacuum step lies 0.26 ± 0.05 V from that of the stack with no layer, for an unknown cause. So the zero of these shifts is unsure by about that much, and those from the blank were mostly more negative than the measured ones. This layer's mean shift is negative from the blank and positive from the stack with no layer, so the calculation doesn't show which way it moves a threshold.", "threshold_shift_of_all_cells_V": {"mean": -0.046, "standard_error": 0.062, "cells": 127, "mean_from_the_stack_with_no_layer": 0.218}, "r2SCAN": {"vacuum_step_hafnia_less_silica_eV": -1.425, "slab_gap_eV": 3.795, "highest_filled_state_shares": {"Si": 0.0, "O": 0.95, "Hf": 0.05, "Ge": 0.0, "Zr": 0.0}, "lowest_empty_state_shares": {"Si": 0.02, "O": 0.42, "Hf": 0.05, "Ge": 0.09, "Zr": 0.41}, "threshold_shift_V": -0.977, "largest_force_left_eV_per_angstrom": 0.106, "dopants": {"Ge": {"effective_coordination_number": 3.97, "oxygen_bond_angstrom": 1.769, "share_of_its_oxygens_on_Si": 0.31, "share_of_its_oxygens_on_Hf": 0.5}, "Zr": {"effective_coordination_number": 4.55, "oxygen_bond_angstrom": 2.03, "share_of_its_oxygens_on_Si": 0.65, "share_of_its_oxygens_on_Hf": 0.18}}, "Si_O_Si_bridges": 37, "oxygens_on_one_Si": 22, "O_O_bonds": 0}, "structure_from_the_learned_potentials": {"cell_angstrom": [10.5, 10.5, 29.0], "elements": "Si O O O O O Si Si Si O O Si O O O O Si O Si O O Si Si O O O Si O O Si O O Si Si O Si O Si O O Si Si Si O O O O O Si O O O O O O O O O Si O O O Si O Si O Si O O O Si O Hf Hf Hf O O O O O O O O O O O O Hf Hf Hf O O Hf Hf Hf O Hf Hf O Hf Hf O O O O O Hf O O O Hf Hf O Hf O O O Hf O Hf O O O O O O O O Hf O O O O O O Hf Hf Hf O Hf O O O O Ge O O O O O O Ge O Zr O O Zr O O O Ge O Zr Zr Ge O O O", "tags": "111000101110100101011000000101000111100011001001010100101011011010010101222211222112211111121122212121211122111121112212211112222212212122211122111111111111111111111111", "positions_angstrom": [[0.375, 8.13, 12.151], [8.954, 5.204, 9.803], [4.034, 2.91, 10.967], [1.648, 9.165, 5.541], [3.771, 7.743, 5.163], [7.476, 1.032, 5.804], [1.39, 4.804, 16.114], [8.667, 5.42, 8.217], [5.802, 5.848, 15.225], [0.752, 1.427, 13.72], [3.155, 8.812, 16.156], [5.131, 8.196, 5.95], [1.582, 3.486, 11.916], [7.151, 5.95, 8.097], [3.136, 3.356, 7.106], [6.057, 2.38, 16.732], [9.757, 3.975, 6.195], [3.67, 0.13, 11.372], [4.71, 3.02, 7.078], [5.373, 9.915, 13.069], [2.094, 4.14, 9.396], [0.182, 9.459, 6.157], [2.316, 7.725, 5.859], [6.136, 0.165, 7.826], [9.752, 8.157, 5.82], [8.655, 4.036, 7.383], [6.038, 0.501, 6.266], [4.989, 1.466, 14.835], [9.465, 2.635, 5.389], [2.743, 3.994, 10.888], [4.958, 1.707, 6.14], [1.26, 6.576, 5.44], [10.224, 6.617, 6.004], [4.693, 9.403, 11.644], [0.65, 9.645, 15.206], [5.541, 2.786, 10.163], [5.376, 5.225, 16.702], [5.891, 5.716, 7.108], [1.317, 1.88, 8.408], [0.708, 3.971, 6.912], [6.493, 10.432, 9.402], [3.086, 7.01, 11.228], [0.189, 0.71, 8.566], [9.818, 6.382, 7.576], [8.646, 3.553, 12.143], [0.458, 9.828, 7.733], [9.933, 0.17, 5.441], [6.368, 1.367, 10.191], [9.016, 1.282, 6.157], [0.696, 4.092, 14.762], [6.062, 6.858, 5.934], [10.379, 0.386, 10.097], [9.345, 1.273, 7.778], [4.539, 5.926, 8.0], [3.473, 7.589, 9.786], [2.402, 7.455, 7.469], [9.701, 8.505, 11.077], [9.585, 5.311, 5.266], [1.351, 10.391, 13.97], [3.37, 5.424, 11.33], [4.741, 8.423, 7.521], [2.984, 10.481, 14.084], [6.414, 1.228, 15.615], [5.104, 2.772, 8.622], [9.151, 9.981, 10.685], [5.697, 9.625, 5.444], [1.774, 3.389, 7.977], [1.521, 7.232, 11.468], [5.662, 4.224, 6.508], [7.426, 5.776, 15.093], [3.788, 7.325, 8.276], [8.019, 9.889, 9.524], [4.426, 4.566, 23.397], [7.926, 9.818, 23.415], [6.176, 1.902, 22.3], [7.926, 0.786, 22.023], [0.407, 4.741, 17.44], [8.044, 1.856, 18.318], [6.177, 8.524, 23.785], [4.427, 3.313, 21.812], [7.93, 8.568, 21.83], [5.106, 4.682, 14.332], [4.648, 7.524, 18.199], [6.174, 5.713, 23.83], [6.172, 0.467, 23.836], [2.646, 9.978, 20.09], [4.25, 2.438, 18.58], [4.44, 3.42, 15.682], [4.405, 8.761, 19.676], [6.026, 6.152, 18.466], [6.324, 2.196, 20.193], [4.426, 0.786, 22.015], [9.624, 6.118, 18.326], [1.053, 8.654, 19.756], [4.425, 9.82, 23.412], [0.925, 0.787, 22.016], [0.926, 4.567, 23.403], [8.036, 3.41, 19.682], [4.428, 8.566, 21.829], [9.817, 0.799, 18.533], [7.924, 4.566, 23.401], [1.073, 10.004, 18.072], [2.676, 0.47, 23.833], [7.841, 4.999, 18.394], [9.721, 2.169, 20.161], [2.521, 2.13, 20.274], [2.677, 7.156, 22.31], [9.672, 3.274, 23.776], [0.932, 2.07, 18.213], [3.182, 2.855, 13.972], [5.963, 1.172, 18.513], [1.305, 8.144, 16.404], [9.679, 8.526, 23.786], [7.965, 8.768, 19.721], [7.749, 1.489, 14.787], [9.688, 7.323, 16.332], [7.926, 6.041, 22.017], [9.675, 1.904, 22.304], [7.685, 7.538, 17.938], [9.677, 7.157, 22.311], [2.678, 5.715, 23.83], [6.294, 7.41, 20.193], [8.674, 9.84, 17.58], [9.688, 9.938, 19.977], [2.725, 7.537, 20.237], [2.677, 3.274, 23.768], [0.921, 3.314, 21.819], [9.677, 0.469, 23.837], [2.676, 1.903, 22.299], [7.925, 3.314, 21.815], [0.868, 7.357, 18.239], [9.676, 5.714, 23.831], [0.927, 6.039, 22.016], [9.57, 7.351, 20.054], [0.926, 8.565, 21.829], [0.981, 3.56, 19.638], [0.926, 9.821, 23.411], [6.176, 7.157, 22.309], [6.175, 3.272, 23.77], [2.618, 0.863, 18.698], [6.379, 9.967, 19.603], [9.83, 4.681, 19.812], [4.427, 6.039, 22.012], [2.676, 8.527, 23.783], [8.384, 8.503, 16.513], [5.648, 9.352, 10.314], [5.314, 7.365, 14.944], [7.628, 6.208, 12.144], [4.327, 10.411, 18.262], [2.713, 3.914, 16.448], [7.831, 8.638, 14.874], [1.472, 3.031, 13.625], [4.046, 7.965, 12.128], [4.664, 9.259, 15.074], [0.999, 9.534, 12.633], [6.431, 4.092, 10.475], [4.215, 1.372, 12.859], [6.016, 2.193, 12.528], [10.235, 7.25, 13.34], [8.56, 0.217, 11.985], [7.904, 4.797, 11.154], [6.16, 10.26, 16.27], [7.883, 1.856, 12.822], [8.356, 6.972, 13.833], [4.13, 3.655, 19.917], [2.689, 4.609, 19.705], [5.558, 4.65, 19.677], [1.74, 6.326, 15.729]]}, "structure_after_r2SCAN": {"cell_angstrom": [10.5, 10.5, 29.0], "elements": "Si O O O O O Si Si Si O O Si O O O O Si O Si O O Si Si O O O Si O O Si O O Si Si O Si O Si O O Si Si Si O O O O O Si O O O O O O O O O Si O O O Si O Si O Si O O O Si O Hf Hf Hf O O O O O O O O O O O O Hf Hf Hf O O Hf Hf Hf O Hf Hf O Hf Hf O O O O O Hf O O O Hf Hf O Hf O O O Hf O Hf O O O O O O O O Hf O O O O O O Hf Hf Hf O Hf O O O O Ge O O O O O O Ge O Zr O O Zr O O O Ge O Zr Zr Ge O O O", "tags": "111000101110100101011000000101000111100011001001010100101011011010010101222211222112211111121122212121211122111121112212211112222212212122211122111111111111111111111111", "positions_angstrom": [[0.388, 8.156, 12.16], [8.963, 5.214, 9.798], [4.04, 2.935, 10.955], [1.648, 9.165, 5.541], [3.771, 7.743, 5.163], [7.476, 1.032, 5.804], [1.408, 4.885, 16.064], [8.667, 5.42, 8.217], [5.83, 5.918, 15.174], [0.773, 1.477, 13.673], [3.172, 8.863, 16.107], [5.131, 8.196, 5.95], [1.595, 3.528, 11.898], [7.151, 5.95, 8.097], [3.136, 3.356, 7.106], [6.12, 2.478, 16.68], [9.757, 3.975, 6.195], [3.678, 0.168, 11.371], [4.71, 3.02, 7.078], [5.384, 9.954, 13.057], [2.102, 4.156, 9.385], [0.182, 9.459, 6.157], [2.316, 7.725, 5.859], [6.136, 0.165, 7.826], [9.752, 8.157, 5.82], [8.655, 4.036, 7.383], [6.038, 0.501, 6.266], [5.018, 1.542, 14.802], [9.465, 2.635, 5.389], [2.758, 4.022, 10.872], [4.958, 1.707, 6.14], [1.26, 6.576, 5.44], [10.224, 6.617, 6.004], [4.696, 9.438, 11.641], [0.652, 9.734, 15.19], [5.553, 2.798, 10.16], [5.416, 5.31, 16.654], [5.891, 5.716, 7.108], [1.317, 1.88, 8.408], [0.708, 3.971, 6.912], [6.502, 10.44, 9.396], [3.095, 7.033, 11.23], [0.189, 0.71, 8.566], [9.818, 6.382, 7.576], [8.64, 3.61, 12.124], [0.458, 9.828, 7.733], [9.933, 0.17, 5.441], [6.401, 1.385, 10.175], [9.016, 1.282, 6.157], [0.709, 4.137, 14.736], [6.062, 6.858, 5.934], [10.378, 0.391, 10.097], [9.345, 1.273, 7.778], [4.539, 5.926, 8.0], [3.46, 7.602, 9.78], [2.402, 7.455, 7.469], [9.711, 8.516, 11.084], [9.585, 5.311, 5.266], [1.37, 10.449, 13.946], [3.387, 5.448, 11.32], [4.741, 8.423, 7.521], [3.0, 10.551, 14.078], [6.446, 1.313, 15.575], [5.104, 2.772, 8.622], [9.15, 9.982, 10.675], [5.697, 9.625, 5.444], [1.774, 3.389, 7.977], [1.533, 7.244, 11.498], [5.662, 4.224, 6.508], [7.459, 5.863, 15.036], [3.788, 7.325, 8.276], [8.022, 9.874, 9.513], [4.472, 4.676, 23.338], [7.972, 9.929, 23.356], [6.222, 2.012, 22.242], [7.972, 0.897, 21.964], [0.425, 4.824, 17.38], [8.092, 1.952, 18.271], [6.223, 8.634, 23.726], [4.473, 3.423, 21.754], [7.976, 8.678, 21.771], [5.138, 4.744, 14.291], [4.71, 7.641, 18.126], [6.22, 5.824, 23.771], [6.218, 0.578, 23.778], [2.685, 10.08, 20.029], [4.29, 2.535, 18.497], [4.472, 3.504, 15.661], [4.454, 8.859, 19.611], [6.063, 6.246, 18.42], [6.357, 2.305, 20.13], [4.472, 0.896, 21.956], [9.658, 6.208, 18.277], [1.098, 8.739, 19.698], [4.471, 9.931, 23.353], [0.971, 0.897, 21.957], [0.972, 4.678, 23.344], [8.086, 3.504, 19.628], [4.474, 8.676, 21.77], [9.858, 0.887, 18.481], [7.97, 4.676, 23.342], [1.111, 10.068, 18.017], [2.722, 0.58, 23.774], [7.879, 5.091, 18.351], [9.771, 2.275, 20.102], [2.586, 2.238, 20.208], [2.723, 7.266, 22.251], [9.718, 3.384, 23.717], [0.974, 2.151, 18.162], [3.199, 2.915, 13.953], [6.008, 1.266, 18.458], [1.315, 8.214, 16.366], [9.725, 8.637, 23.727], [8.007, 8.873, 19.669], [7.772, 1.549, 14.726], [9.708, 7.42, 16.309], [7.972, 6.152, 21.958], [9.721, 2.015, 22.246], [7.708, 7.633, 17.887], [9.723, 7.268, 22.252], [2.724, 5.825, 23.771], [6.335, 7.507, 20.134], [8.706, 9.929, 17.542], [9.724, 10.049, 19.936], [2.774, 7.638, 20.169], [2.723, 3.385, 23.709], [0.967, 3.424, 21.76], [9.723, 0.58, 23.778], [2.722, 2.014, 22.24], [7.971, 3.425, 21.756], [0.92, 7.418, 18.198], [9.722, 5.825, 23.772], [0.973, 6.149, 21.958], [9.606, 7.459, 19.992], [0.972, 8.675, 21.77], [1.017, 3.657, 19.578], [0.972, 9.931, 23.352], [6.222, 7.267, 22.25], [6.221, 3.382, 23.711], [2.662, 0.946, 18.636], [6.423, 10.07, 19.556], [9.875, 4.784, 19.762], [4.473, 6.15, 21.953], [2.722, 8.637, 23.724], [8.4, 8.596, 16.468], [5.646, 9.375, 10.31], [5.355, 7.437, 14.888], [7.587, 6.272, 12.083], [4.371, 10.504, 18.196], [2.748, 4.021, 16.402], [7.842, 8.747, 14.834], [1.49, 3.082, 13.605], [4.053, 7.998, 12.12], [4.696, 9.332, 15.071], [1.024, 9.559, 12.63], [6.428, 4.119, 10.449], [4.221, 1.428, 12.838], [6.022, 2.227, 12.471], [10.223, 7.296, 13.354], [8.548, 0.214, 11.97], [7.888, 4.84, 11.132], [6.196, 10.358, 16.255], [7.896, 1.89, 12.766], [8.316, 7.084, 13.756], [4.157, 3.736, 19.854], [2.72, 4.7, 19.638], [5.569, 4.752, 19.612], [1.732, 6.407, 15.655]]}, "run_times": ["melt and quench of 2 cells with the learned potential PET-MAD, 64 runs (168 atoms): 2,109 to 6,136 s each on 4 vCPUs (AMD EPYC, Intel Xeon).", "r²SCAN relaxation, 128 runs (168 atoms): 109 to 1,569 s each on 16 vCPUs (AMD EPYC, Intel Xeon).", "HSE06 single point, 4 runs (168 atoms): 424 to 1,477 s each on 16 vCPUs (AMD EPYC, Intel Xeon)."]}